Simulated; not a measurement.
{"formula": "Ba2Ti3Ru4O18", "space_group": "P2_1/c", "property": "relaxed structure and formation energy", "method": {"name": "r²SCAN", "program": "dft", "known_error": "On oxides and halides in our tests, it missed measured formation enthalpies by 0.07 eV per atom and volumes by 1% on average. Its competing phases and elements may have used any of our builds. Put on one zero, their energies agreed within 0.13 meV per atom in nine of ten, but about one magnetic run in fifty ended in another state."}, "notes": ["A learned potential took the relaxation's first steps, and DFT finished it. No distortion of lower symmetry was looked for, except any that an order of spins or orbitals brings, so the crystal may be unstable against one.", "The hull is built from a list of measured and predicted phases of these elements, in the same method. Most of those were relaxed by a learned potential and then loosely by DFT, which in a few left the potential's cell as it was.", "In our tests the cohesive energies of 22 transition metals missed by 0.4 eV per atom on average, and a compound carries its elements' errors in proportion.", "A label such as Ti1 counts that element's sites, in the structure's order.", "The formation energy is relative to bcc Ba, ω-Ti (lower in r²SCAN than its usual form), hcp Ru and O₂ molecules.", "Our list of phases has no other structure of this formula, so none was compared.", "Its gap is called direct or indirect in the zone of the magnetic cell, which is twice as large as the crystal's primitive cell and folds its bands.", "The calculation leaves out spin–orbit coupling, which is strong on Ru, and can change or remove the moments, and with them the order and any gap.", "r²SCAN can choose the wrong magnetic order, or give one to a crystal that really has none."], "caution": "Some of these results are doubtful; see the notes after them.", "structure": {"cell": {"a": 9.852, "b": 9.91, "c": 7.121, "beta": 110.77}, "sites": [["Ba", "4e", 0.1998, 0.0929, 0.6401], ["Ti", "2a", 0, 0, 0], ["Ti", "4e", 0.3807, 0.0126, 0.2705], ["Ru", "4e", 0.1121, 0.7494, 0.2319], ["Ru", "4e", 0.4883, 0.7427, 0.4915], ["O", "4e", 0.0224, 0.5887, 0.2643], ["O", "4e", 0.0699, 0.1636, 0.9206], ["O", "4e", 0.1064, 0.6733, 0.9725], ["O", "4e", 0.1932, 0.5701, 0.669], ["O", "4e", 0.3019, 0.6791, 0.3561], ["O", "4e", 0.3232, 0.1715, 0.3603], ["O", "4e", 0.4093, 0.0898, 0.0519], ["O", "4e", 0.4175, 0.5824, 0.0433], ["O", "4e", 0.4918, 0.6615, 0.7473]], "relaxed_in": "r²SCAN", "before_relaxation": {"source": "a guess, made by putting other elements into another crystal's structure, and relaxing or resizing it with learned potentials", "space_group": "P2_1/c", "cell": {"a": 9.826, "b": 9.994, "c": 7.122, "beta": 110.83}, "sites": [["Ba", "4e", 0.2009, 0.0924, 0.6341], ["Ti", "2a", 0, 0, 0], ["Ti", "4e", 0.3846, 0.0095, 0.2726], ["Ru", "4e", 0.1151, 0.7482, 0.2328], ["Ru", "4e", 0.4902, 0.741, 0.4917], ["O", "4e", 0.0254, 0.5881, 0.2713], ["O", "4e", 0.065, 0.1644, 0.9135], ["O", "4e", 0.1076, 0.6752, 0.9763], ["O", "4e", 0.1943, 0.5666, 0.6723], ["O", "4e", 0.3029, 0.6937, 0.36], ["O", "4e", 0.3275, 0.1735, 0.3618], ["O", "4e", 0.4068, 0.089, 0.0512], ["O", "4e", 0.4183, 0.5797, 0.0444], ["O", "4e", 0.4927, 0.6607, 0.7467]]}}, "values": {"formation_energy_eV_per_atom": -2.226, "energy_above_hull_meV_per_atom": 0, "cohesive_energy_eV_per_atom": 5.72, "band_gap_eV": 0.62, "gap_is_direct": false, "least_direct_gap_eV": 0.65, "density_g_per_cm3": 5.67, "volume_Å3_per_atom": 12.04, "magnetic_order": "antiferromagnetic", "kind_of_order_is_decided_in_this_method": true, "net_moment_μB_per_formula_unit": 0.0, "dimensions_of_bonding": 3, "is_polar": false, "nearest_neighbours_Å": {"Ti–O": 1.84, "Ru–O": 1.86, "Ba–O": 2.79}, "neighbours": {"Ba": "12 O at 2.79 to 3.09 Å [BaO₁₂ anticuboctahedron; 1 more O at 3.70 Å]", "Ti1 and Ti2": "6 O at 1.84 to 2.08 Å [TiO₆ octahedron, uneven bonds, angles 75 to 106°]", "Ru1 and Ru2": "6 O at 1.86 to 2.07 Å [RuO₆ octahedron, uneven bonds, angles 81 to 97°]", "O1, O2 and O6": "1 Ru at 1.88 to 1.97 Å, 1 Ti at 1.86 to 1.97 Å (Ru–O–Ti 101 to 133°) and 2 Ba at 2.79 to 2.94 Å", "O3": "2 Ru at 1.90 and 1.98 Å (134° apart) and 2 Ba at 2.91 and 2.94 Å", "O4": "2 Ti at 1.91 and 1.98 Å and 1 Ru at 2.07 Å", "O5": "2 Ru at 1.86 and 1.90 Å (138° apart) and 1 Ba at 3.09 Å", "O7": "1 Ti at 1.84 Å, 1 Ru at 1.91 Å (Ti–O–Ru 136°) and 1 Ba at 2.93 Å", "O8": "1 Ru at 1.95 Å, 2 Ti at 2.07 and 2.08 Å and 1 Ba at 3.02 Å", "O9": "2 Ru at 1.98 and 1.99 Å, 1 Ti at 2.08 Å and 1 Ba at 2.93 Å"}, "shortest_distances_of_other_pairs_Å": {"Ti–Ru": 2.97, "Ti–Ti": 3.29, "Ru–Ru": 3.51, "Ba–Ru": 3.58, "Ba–Ti": 3.75}, "lowest_mixture_of_other_formulas": [{"formula": "BaRu2O6", "space_group": "P-31m", "share_of_atoms": 0.667, "formation_energy_eV_per_atom": -1.666, "structure_is_by_analogy": true}, {"formula": "TiO2", "space_group": "I4_1/amd", "share_of_atoms": 0.333, "formation_energy_eV_per_atom": -3.326, "structure_is_from": "the Materials Project"}], "energy_above_that_mixture_meV_per_atom": -7}, "notes_on_the_results": {"notes": ["Through its 12 O, Ba shares faces with 1 Ba and 3 Ru, edges with 2 Ba, 3 Ti and 2 Ru, and corners with 4 Ti and 3 Ru. Through its 6 O, Ti1 shares edges with 2 Ba and 2 Ru, and corners with 4 Ba, 2 Ti (Ti–O–Ti 132°) and 2 Ru. Through its 6 O, Ti2 shares edges with 2 Ba, 1 Ti and 2 Ru, and corners with 2 Ba, 1 Ti (Ti–O–Ti 132°) and 3 Ru. Through its 6 O, Ru1 shares faces with 2 Ba, edges with 1 Ba and 1 Ti, and corners with 1 Ba, 2 Ti and 3 Ru (Ru–O–Ru 134 to 138°). Through its 6 O, Ru2 shares a face with 1 Ba, edges with 1 Ba and 2 Ti, and corners with 2 Ba, 2 Ti and 3 Ru (Ru–O–Ru 128 to 138°).", "The TiO₂ in the mixture lies 14 meV per atom below its usual form, which is in space group P4_2/mnm (COD 9001681).", "The relaxed crystal is itself among the listed phases, one built by analogy with a form of Ba₂Ti₃Nb₄O₁₈.", "Without a U, the gap in r²SCAN of a compound with moments on an open d shell can be several times too narrow."]}, "run_times": {"relaxation_and_ground_state": ["The learned potential PET-MAD, first guess at the structure, which DFT may not use (54 atoms): 18 s on 4 vCPUs (Intel Xeon).", "r²SCAN single point, 59 runs: from 9 s (54 atoms, 36 k-points, light settings) to 2.2 min (54 atoms, 36 k-points, spin-polarised, light settings) on 16 vCPUs, summing to 54 min.", "r²SCAN relaxation, 7 runs (spin-polarised): from 1.7 min (108 atoms, 18 k-points, 8 steps) to 6.8 min (54 atoms, 72 k-points, 10 steps) on 16 vCPUs, summing to 23 min.", "r²SCAN single point with band energies, 2 runs (108 atoms, 36 k-points, spin-polarised): 2.4 min (bands at 17 k-points) and 2.8 min (bands at 56 k-points) on 16 vCPUs (AMD EPYC).", "Together these used 22 vCPU-hours."]}}